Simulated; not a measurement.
{"formula": "Ba3GdInS6", "space_group": "R-3c", "property": "surface energy and band edges", "of": {"face": "(0 5 -5 4)", "termination": "S, with S at 0.26 Å and S at 0.63 Å beneath it as cut"}, "method": {"name": "r²SCAN+rVV10 on a slab, with HSE06 for the band edges that are marked so", "program": "dft", "known_error": "Magnets with a gap are untested, and on ten faces of other crystals ionisation energies were on average 0.8 eV too low in r²SCAN and 0.4 eV off in HSE06, and up to 1.7 and 1.1 too low."}, "notes": ["The slab was started in the crystal's magnetic order, and no other was tried at the face.", "The band edges are the crystal's own, and leave out the face's states in the gap.", "The moments are sizes, for each element's outermost atoms, however deep those lie. Each is within a sphere whose radius is about 0.4 of its atom's shortest bond, so a change in that bond at the face changes the value by that alone.", "The cut isn't flat, but goes round some atoms.", "The cut breaks 14.7 Ba–S (3.16 to 3.33 Å), 2.4 Gd–S (2.79 Å) and 1.2 In–S (2.63 Å) bonds per nm², for the two new faces together.", "The slab's atoms weren't shaken in DFT, so any distortion that orders the orbitals at the face may have been missed. In our tests with a U on six faces whose ions have a choice of orbitals, shaking lowered two surface energies, by 12 and 23%.", "The slab is bare and stoichiometric. A learned potential (PET-OMat, with Tb for Gd) chose its cut and starting positions, from which r²SCAN+rVV10 relaxed it, with its middle held. A reconstruction may have been missed.", "The remaining notes are on the crystal's structure and ground state.", "The gap in r²SCAN+rVV10 is typically 20 to 30% too narrow, by our tests.", "r²SCAN+rVV10 can choose the wrong magnetic order, or give one to a crystal that really has none."], "caution": "The crystal's structure or ground state is in some doubt; see the notes after the results.", "structure": {"cell": {"a": 12.107, "c": 13.84}, "sites": [["Ba", "18e", 0.3805, 0, 0.25], ["Gd", "6a", 0, 0, 0.25], ["In", "6b", 0, 0, 0], ["S", "36f", 0.0274, 0.1841, 0.3836]], "relaxed_in": "r²SCAN+rVV10", "starting_structure": "a measured one from the Crystallography Open Database", "slab": {"atoms": 198, "thickness_A": 16.1, "surface_cell": {"a": 12.11, "b": 26.97, "gamma": 90.0}}}, "values": {"surface_energy_J_per_m2": 0.83, "ionisation_energy_eV": 5.37, "electron_affinity_eV": 2.52, "ionisation_energy_hse06_eV": 5.69, "electron_affinity_hse06_eV": 2.28, "gap_at_face_eV": 2.03, "filled_surface_states_above_valence_top_eV": 0.6, "empty_surface_states_below_conduction_bottom_eV": 0.22, "tensile_surface_stress_averaged_over_directions_N_per_m": 0.5, "outer_atoms_move_out_from_slab_middle_A": {"S": -0.04}, "moment_within_spheres_of_topmost_atoms_μB": {"Gd": 6.95}, "their_moment_within_spheres_in_the_crystal_μB": {"Gd": 6.97}}, "ground_state": {"method": "r²SCAN+rVV10", "program": "dft", "energy_above_hull_meV_per_atom": 0, "magnetic_order": "ferromagnetic", "kind_of_order_is_decided_in_this_method": false}, "notes_on_the_results": {"notes": ["Another cut of this face gives 0.77 J/m².", "The remaining notes are on the crystal's structure and ground state.", "The magnetic order is undecided, since the lowest states are too close to rank with confidence."]}, "run_times": {"this_property": ["The learned potential PET-OMat, first guess at the structure, which DFT may not use (22 atoms): 10 s on 4 vCPUs (AMD EPYC).", "The learned potential PET-OMat, screening and relaxations of candidate slabs, 6 runs: from 10 s (at most 96 atoms) to 4.3 min (at most 96 atoms, 12 faces) on 16 vCPUs, summing to 12 min.", "r²SCAN+rVV10 relaxation in a fixed cell, 5 runs (spin-polarised, cell with vacuum): from 55 s (44 atoms, 4 k-points, 5 steps) to 3.8 min (88 atoms, 2 k-points, 12 steps) on 16 vCPUs (AMD EPYC), summing to 12 min.", "r²SCAN+rVV10 relaxation in a fixed cell, 3 runs (2 k-points, spin-polarised, cell with vacuum): from 2.7 min (132 atoms, 6 steps) to 4.4 min (198 atoms, 6 steps) on 32 vCPUs (AMD EPYC), summing to 11 min.", "r²SCAN+rVV10 single point, 22 runs (spin-polarised): from 9 s (22 atoms, 3×3×3 k-mesh) to 25 min (66 atoms, 49 k-points, cell with vacuum) on 16 vCPUs (AMD EPYC), summing to 87 min.", "r²SCAN+rVV10 single point, 2 runs (22 atoms, spin-polarised): 31 s (20 k-points) and 38 s (24 k-points) on 4 vCPUs (AMD EPYC).", "r²SCAN+rVV10 single point, 3 runs (spin-polarised, cell with vacuum): from 2.8 min (198 atoms, 2 k-points) to 30 min (110 atoms, 25 k-points) on 32 vCPUs, summing to 49 min.", "r²SCAN+rVV10 single point with band energies, 4 runs (spin-polarised): from 11 s (22 atoms, 3×3×3 k-mesh, bands at 1 k-point) to 19 min (198 atoms, 2 k-points, bands at 9 k-points, cell with vacuum) on 16 vCPUs (AMD EPYC), summing to 37 min.", "r²SCAN+rVV10 single point with band energies (198 atoms, 2 k-points, bands at 9 k-points, spin-polarised, cell with vacuum): 8.8 min on 32 vCPUs (AMD EPYC).", "HSE06 single point with band energies (22 atoms, 3×3×3 k-mesh, bands at 2 k-points, spin-polarised): 83 s on 16 vCPUs (AMD EPYC).", "HSE06 single point, 4 runs (spin-polarised, cell with vacuum): from 2.8 min (44 atoms, 4 k-points) to 8.6 min (132 atoms, 1 k-point) on 16 vCPUs (AMD EPYC), summing to 24 min.", "Together these used 83 vCPU-hours.", "These runs were for 8 cuts of its faces together."]}}